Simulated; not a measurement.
{"formula": "Nb4GaC2N", "space_group": "P-6m2", "property": "electric field gradients and quadrupole couplings", "method": {"name": "r²SCAN", "program": "dft", "known_error": "In our tests on 74 crystals, 83 quadrupole couplings of various elements lay typically 10% from the measured ones, and within 25% four times in five, though small ones can be far off."}, "notes": ["The gradients are for atoms at rest. Vzz is the tensor's principal value of largest size. A coupling is the size of eQVzz/h, for the isotope's tabulated quadrupole moment Q (Stone, IAEA, INDC(NDS)-0833, 2021). A site's number counts its element's sites in the structure's order.", "At Nb1, Nb2, C and N, a coarser mesh of k-points may change the gradient by up to a quarter, or by 0.04 × 10²¹ V/m² where it is small."], "structure": {"cell": {"a": 3.145, "c": 12.058}, "sites": [["Nb", "2g", 0, 0, 0.3813], ["Nb", "2h", "1/3", "2/3", 0.1838], ["Ga", "1a", 0, 0, 0], ["C", "2i", "2/3", "1/3", 0.2792], ["N", "1d", "1/3", "2/3", 0.5]], "relaxed_in": "r²SCAN", "starting_structure": "a calculated one from the Open Quantum Materials Database"}, "values": {"sites": {"Nb1": {"Vzz_1e21_V_per_m2": -2.46, "asymmetry": 0.0, "isotope": "93Nb", "quadrupole_coupling_size_MHz": 19.1, "highest_NQR_line_MHz": 3.18}, "Nb2": {"Vzz_1e21_V_per_m2": 3.69, "asymmetry": 0.0, "isotope": "93Nb", "quadrupole_coupling_size_MHz": 28.6, "highest_NQR_line_MHz": 4.76}, "Ga": {"Vzz_1e21_V_per_m2": -14.7, "asymmetry": 0.0, "Vzz_axis": "along c", "isotope": "69Ga", "quadrupole_coupling_size_MHz": 60.6, "highest_NQR_line_MHz": 30.3}, "C": {"Vzz_1e21_V_per_m2": 0.33, "asymmetry": 0.0}, "N": {"Vzz_1e21_V_per_m2": -0.2, "asymmetry": 0.0, "isotope": "14N", "quadrupole_coupling_size_MHz": 0.1, "highest_NQR_line_MHz": 0.075}}}, "ground_state": {"method": "r²SCAN", "program": "dft", "energy_above_hull_meV_per_atom": 50, "magnetic_order": "none"}, "notes_on_the_results": {"notes": ["By Löwdin's projections, Ga's p orbital along the axis of Vzz holds 0.99 electrons, and the two across it 0.62 each on average. These counts move charge from anions to cations, so they compare only between sites with like neighbours, and to about 0.03 electron. In our tests such counts followed large changes of a gradient, but not always those of about 10%."]}, "run_times": {"this_property": ["r²SCAN single point with electric field gradients (8 atoms, 4,732 k-points): 13 s on 16 vCPUs (AMD EPYC).", "r²SCAN single point with electric field gradients (8 atoms, 2,400 k-points): 25 s on 4 vCPUs (AMD EPYC).", "r²SCAN single point (8 atoms, 1,024 k-points): 18 s on 4 vCPUs (AMD EPYC).", "Together these used 6.3 vCPU-minutes."]}}